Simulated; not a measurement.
{"formula": "La3Rh2In3Ge", "space_group": "P-62m", "property": "plasma frequency and Fermi velocity", "method": {"name": "r²SCAN", "program": "The DFT code and BoltzTraP2 26.3.1", "known_error": "In our tests on 28 metals, its plasma frequencies missed the measured ones by 13% in the median and were mostly too high, most of all in the magnets Fe and FeSn, at 1.7 and 2.6 times the measured."}, "notes": ["BoltzTraP2 interpolated the bands from 228 irreducible k-points. The sums over the Fermi surface are at 300 K, without spin–orbit coupling. The plasma frequency is Drude's, unscreened. All electrons are taken to have one mean free path λ, which isn't calculated. Correlations that make electrons heavier are left out."], "structure": {"cell": {"a": 7.771, "c": 4.16}, "sites": [["La", "3f", 0.41, 0, 0], ["Rh", "2d", "1/3", "2/3", 0.5], ["In", "3g", 0.7381, 0, 0.5], ["Ge", "1a", 0, 0, 0]], "relaxed_in": "r²SCAN", "starting_structure": "a calculated one from the Open Quantum Materials Database"}, "values": {"plasma_frequency_eV": 2.79, "rms_fermi_velocity_1e5_m_per_s": 4.01, "resistivity_times_mean_free_path_1e-16_ohm_m2": 27.9, "lowest_plasma_frequency_eV": 2.6, "highest_plasma_frequency_eV": 3.13, "resistivity_times_mean_free_path_along_best_axis_1e-16_ohm_m2": 23.7, "resistivity_times_mean_free_path_along_worst_axis_1e-16_ohm_m2": 30.6}, "ground_state": {"method": "r²SCAN", "program": "dft", "energy_above_hull_meV_per_atom": 107, "magnetic_order": "none"}, "notes_on_the_results": {"notes": ["The plasma frequency is 2.60 eV in the ab plane and 3.13 along c, with a root mean square of 2.79. On their own k-mesh, these sums have 0.45 states per eV and atom at the Fermi level.", "The resistivity times λ is 30.6 × 10⁻¹⁶ Ω m² in the ab plane and 23.7 along c, with a harmonic mean of 27.9."]}, "run_times": {"this_property": ["r²SCAN single point with band energies (9 atoms, 250 k-points, bands at 42 k-points): 36 s on 4 vCPUs (Intel Xeon).", "r²SCAN single point with band energies, 4 runs (9 atoms, 250 k-points): from 14 s (bands at 108 k-points) to 27 s (bands at 228 k-points) on 16 vCPUs, summing to 79 s.", "BoltzTraP2, band interpolation and Boltzmann transport, 3 runs (9 atoms): from 4 s (6 bands, 42 irreducible k-points) to 5 s (7 bands, 228 irreducible k-points) on 4 vCPUs (AMD EPYC), summing to 14 s.", "Together these used 24 vCPU-minutes."]}}